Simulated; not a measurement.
{"formula": "TbB4", "space_group": "P4/mbm", "property": "relaxed structure and ground state", "method": {"name": "r²SCAN", "program": "our DFT code", "in_general": "The crystal is relaxed with density functional theory in our DFT code, a plane-wave PAW code, using r²SCAN, a meta-GGA functional, with spin. DFT starts from a learned potential's guess (PET-MAD or PET-OMat) where that lies near the starting structure, and from the starting structure too where the guess goes far. A few collinear magnetic orders are tried wherever a moment survives, and the relaxation keeps the starting symmetry unless such an order lowers it. All this is at 0 K, for perfectly ordered crystals, without zero-point energy, spin–orbit coupling, a Hubbard U or long-range dispersion forces.", "caveats": ["Holding 4f in the core leaves false steps in formation energy. Beyond La's own error against measurement, our sesquioxides in plain r²SCAN are bound too weakly by 0.4 eV for each Pr, 0.25 for Nd and 0.1 for Sm, and too strongly by up to 0.1 for Tb to Er and 0.2 for Tm.", "The steps are smaller in alloys. The energy above competing phases mostly cancels these steps. A frozen 4f shell overstates the lanthanides' contraction. In our r²SCAN tests against measured cells, insulators' volumes were typically 2% too large with Pr or Nd and 1 to 2% too small with Dy to Tm, against 0.5% too large with Y, La or Lu.", "Our PAW files hold the 4f electrons of Tb in the core, as those of a trivalent ion, so its 4f moments and levels are left out unless a method treats that shell by name."]}, "notes": ["Tb is calculated as trivalent, with its 4f electrons held in the core, so their moment and levels are left out. Its PAW file is pslibrary's, regenerated by Quantum ESPRESSO 7.5's atomic code with an added f projector that was set by agreement with VASP.", "Holding 4f in the core leaves false steps in formation energy. Beyond La's own error against measurement, our sesquioxides in plain r²SCAN are bound too weakly by 0.4 eV for each Pr, 0.25 for Nd and 0.1 for Sm, and too strongly by up to 0.1 for Tb to Er and 0.2 for Tm. Gd's and Lu's, with 4f in the valence, are 0.15 and 0.2 too weak on that scale. The steps are smaller in alloys. The energy above competing phases mostly cancels these steps. A frozen 4f shell overstates the lanthanides' contraction. In our r²SCAN tests against measured cells, insulators' volumes were typically 2% too large with Pr or Nd and 1 to 2% too small with Dy to Tm, against 0.5% too large with Y, La or Lu."], "structure": {"cell": {"a": 7.11, "c": 4.025}, "sites": [["Tb", "4g", 0.1821, 0.6821, 0], ["B", "4e", 0, 0, 0.2033], ["B", "4h", 0.4126, 0.9126, 0.5], ["B", "8j", 0.0387, 0.1756, 0.5]], "relaxed_in": "r²SCAN", "starting_structure": "a measured one from the Crystallography Open Database", "before_relaxation": {"space_group": "P4/mbm", "cell": {"a": 7.12, "c": 4.031}, "sites": [["Tb", "4g", 0.183, 0.683, 0], ["B", "4e", 0, 0, 0.207], ["B", "4h", 0.418, 0.918, 0.5], ["B", "8j", 0.044, 0.176, 0.5]]}}, "values": {"volume_Å3_per_atom": 10.17, "density_g_per_cm3": 6.6, "band_gap_eV": 0.0, "magnetic_order_without_4f_moments": "none"}, "measured": ["Measured at an unlisted temperature: a = 7.120 Å and c = 4.031 Å (Elf et al., Solid State Communications, 1981; COD 1511519). The relaxed volume is 0.4% smaller. In the measured cell, the relaxed fractional coordinates put every atom within 0.06 Å of its measured place."], "notes_on_the_results": {"notes": ["Relaxed TbB₄: space group P4/mbm, 20 atoms in the primitive cell, 10.17 Å³ per atom, 6.60 g/cm³", "Neighbours: Tb has 18 B at 2.73 to 3.07 Å and 5 Tb (1 at 3.66 and 4 at 3.68 Å). B1 has 5 B (1 at 1.64 and 4 at 1.75 Å) and 4 Tb at 2.73 Å. B2 has 3 B (2 at 1.72 and 1 at 1.76 Å) and 6 Tb (4 at 2.86 and 2 at 3.07 Å). B3 has 5 B (1 at 1.72, 2 at 1.75 and 2 at 1.81 Å) and 4 Tb (2 at 2.75 and 2 at 2.83 Å).", "Formation energy: −0.677 eV per atom, from hcp Tb (space group P6_3/mmc) and α-rhombohedral B (space group R-3m).", "Magnetism: no moments survive from a start with parallel spins. Tb's 4f moment is left out, since its 4f electrons are held in the core.", "Band gap (r²SCAN): none, so it is a metal. Its electrons could fill whole bands, but these overlap the next by at least 0.79 eV. The density of states at the Fermi level, averaged over about 0.1 eV, is 0.09 per eV per atom."]}, "run_times": {"this_calculation": ["Our DFT code, r²SCAN single point, 3 runs (20 atoms): from 7 s (48 k-points, spin-polarised) to 38 s (160 k-points, spin-polarised, light settings) on 4 vCPUs, summing to 78 s.", "Our DFT code, r²SCAN single point (20 atoms, 432 k-points): 4 s on 16 vCPUs (AMD EPYC).", "Our DFT code, r²SCAN relaxation (20 atoms, 180 k-points, 5 steps): 5 s on 16 vCPUs (AMD EPYC).", "Our DFT code, r²SCAN single point with band energies (20 atoms, 216 k-points, bands at 128 k-points): 28 s on 16 vCPUs (Intel Xeon).", "Together these used 15 vCPU-minutes."]}}